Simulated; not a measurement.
{"formula": "Hf2SnP", "space_group": "P6_3/mmc", "property": "Bader charges", "method": {"name": "r²SCAN, with Bader's analysis of the density", "program": "our DFT code", "known_error": "In our tests on over 100 crystals, our DFT code's and VASP's mean charges of an element differed by 0.01 e in the median, and by about 0.3 e at most, in perchlorates, where our DFT code's match a calculation with all the electrons."}, "notes": ["A Bader charge is not an oxidation state: in a salt it's usually smaller, and in an alloy it also counts how the atoms share the space.", "Our own script averages the atoms' charges, and gives any maximum of the density on a bond between two like atoms of a non-metal or metalloid to those atoms.", "Electrons between the atoms, as in an electride, count as an atom's unless the density has a maximum there.", "The values leave out spin–orbit coupling.", "The remaining notes are on the crystal's structure and ground state.", "r²SCAN puts grey tin, the reference for Sn, about 0.1 eV per atom too far below white tin, the metal (against the real difference in Mehl et al., arXiv:2010.07168). So a metal's formation energy can be about 0.1 eV too high for each Sn atom, as our fit to measured intermetallics also finds, with a wide scatter. That changes its energy above the hull only where elemental Sn is a competing phase."], "structure": {"cell": {"a": 3.654, "c": 14.17}, "sites": [["Hf", "4f", "1/3", "2/3", 0.5997], ["Sn", "2c", "1/3", "2/3", 0.25], ["P", "2a", 0, 0, 0]], "relaxed_in": "r²SCAN", "starting_structure": "a calculated one, made by putting other elements into a structure from the Materials Project or the Crystallography Open Database and relaxing it with the learned potential PET-OMat"}, "values": {"mean_charges_e": {"Hf": 1.53, "Sn": -1.08, "P": -1.97}, "mean_basin_volumes_Å3": {"Hf": 15.0, "Sn": 29.7, "P": 22.3}}, "ground_state": {"method": "r²SCAN", "program": "our DFT code", "energy_above_hull_meV_per_atom": 55, "magnetic_order": "none"}, "run_times": {"this_property": ["Our DFT code, r²SCAN single point with Bader charges (8 atoms, 784 k-points): 29 s on 4 vCPUs (Intel Xeon)."]}}